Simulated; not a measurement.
{"formula": "Ba2Zn4SnSi3", "space_group": "P4mm", "property": "optical response and colour of a metal", "method": {"name": "r²SCAN", "program": "dft", "known_error": "In our tests on 21 metals, its reflectance near 633 nm missed the measured one by 4 percentage points in the median, but by 19 to 28 in copper, TiN and AuAl₂, and in an earlier test by 38 in VN."}, "notes": ["The spectrum is that of independent particles, without local fields or spin–orbit coupling. The free electrons' damping isn't calculated, but taken as 0.1 eV. The transitions between bands are smeared by 0.1 eV, and their lifetimes, which would smooth peaks and dips, are left out.", "A reflectance is a flat surface's at normal incidence, and the colour is that of its mirror reflection in daylight. They and ε are means over polarisations. The film is free-standing and has that mean ε, and the sunlight is AM1.5G. The sphere is far smaller than the wavelength, and a value for a range is a mean over photon energy.", "The lowest plasmon is taken as the first energy at which ε₁ rises through zero with an ε₂ under 2, or under 5 if that zero is sharp. The strongest peak of energy loss can lie far higher. Over 8 eV ε₁ often grazes zero, so the plasmon can be many eV wide, and another zero could have counted. Its energy hasn't been tested against measurement."], "structure": {"cell": {"a": 4.566, "c": 10.443}, "sites": [["Ba", "1a", 0, 0, 0], ["Ba", "1b", 0.5, 0.5, 0.4826], ["Zn", "2c", 0.5, 0, 0.2381], ["Zn", "2c", 0.5, 0, 0.7591], ["Sn", "1a", 0, 0, 0.6155], ["Si", "1a", 0, 0, 0.3572], ["Si", "1b", 0.5, 0.5, 0.1138], ["Si", "1b", 0.5, 0.5, 0.8813]], "relaxed_in": "r²SCAN", "starting_structure": "a calculated one, made by putting other elements into a structure from the Materials Project or the Crystallography Open Database and relaxing it with the learned potential PET-OMat"}, "values": {"unscreened_plasma_energy_of_free_electrons_eV": 3.43, "least_unscreened_plasma_energy_over_polarisations_eV": 2.35, "polarisation_of_plasmon_and_onset": "across c", "lowest_plasmon_eV": 12.55, "interband_onset_eV": null, "reflectance_percent": {"450 nm": 56, "550 nm": 51, "633 nm": 50, "650 nm": 50}, "permittivity_at_633_nm": {"ε1": 8.7, "ε2": 21}, "interband_ε2": {"0.5 eV": 18, "0.75 eV": 15, "1 eV": 13, "1.25 eV": 18, "1.5 eV": 19, "2 eV": 21, "3 eV": 19, "5 eV": 6.3}, "colour_CIELAB": {"L*": 77, "a*": 1, "b*": -4, "C*": 4}, "sunlight_absorbed_by_an_opaque_piece_percent": 48, "daylight_through_a_10_nm_film_percent": 20, "width_of_hyperbolic_range_eV": 0.0, "absorption_of_a_small_sphere_in_water_um2_per_um3": {"400 to 700 nm": 11, "700 to 1350 nm": 5.2}, "mean_interband_ε2_from_800_to_2500_nm": 16}, "ground_state": {"method": "r²SCAN", "program": "dft", "energy_above_hull_meV_per_atom": 22, "magnetic_order": "none"}, "notes_on_the_results": {"notes": ["The free electrons' plasma energy is 3.43 eV (3.9 across c and 2.3 along c). The plasmon is given for light polarised across c, where the crystal conducts best. That polarisation's ε₁ first rises through zero at 1.00 eV, but with an ε₂ of 13 that is too damped to count as a plasmon. The lowest zero that is sharp, or has little loss, is the plasmon at 12.55 eV.", "Up to 8 eV, the mean ε₂ of the transitions between bands has a local peak of 24 at 2.6 eV. For light polarised across c, the ε₂ of the transitions between bands is already over 1 at 0.3 eV, the lowest energy that is looked at, so no onset is given. A clear window, in which it stays under 1 just above the plasmon, is looked for only where the plasmon lies under 5 eV.", "At 633 nm, depending on the polarisation, it reflects 48% across c and 55% along c, a contrast of 7 points.", "Between 0.5 and 5 eV, a small sphere of it in water absorbs with its most prominent peak at 0.98 eV, where its cross-section for each volume is 5.7 μm² per μm³ and ε is −1.1 + 13i for the polarisation that absorbs most. By 5 eV that cross-section has risen further, to 77. The sphere's plasmon needs ε₁ near −3.5 and a small ε₂.", "From 0.57 eV to 1.00 eV, ε₁ is negative for one polarisation and positive for another, and that is the widest of several such stretches. But to count as hyperbolic it has to be larger in size than ε₂ in both, and no such range is 0.05 eV wide. Within that stretch it comes nearest at 0.73 eV, where ε is −18 + 19i across c and 14 + 15i along c."]}, "run_times": {"this_property": ["r²SCAN single point with independent-particle optics (10 atoms, 294 k-points, 147-point k-mesh for the optics, 120 bands, k·p interpolation between the k-points): 87 s on 4 vCPUs (AMD EPYC)."]}}